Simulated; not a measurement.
{"material": "amorphous SiO₂/largely crystalline HfO₂ with an oxide layer of 50% Ce and 50% Y", "family": "dipole layers between amorphous silica and largely crystalline hafnia", "design": {"dopant": "Y", "codopant": "Ce", "share": 50}, "added_cations_1e14_per_cm2": {"Ce": 3.63, "Y": 3.63}, "method": "Learned potentials made this structure. NEP89 quenched the two films, and PET-MAD relaxed them, and then, with every mass set to 25 u, melted the middle of the stack at 5000 K, held it at 3200 K for 4.5 ps, cooled it to 1400 K in 9 ps and then to 100 K, and relaxed it. r²SCAN at 500 eV (PAW, Γ point, dipole correction) then relaxed it for up to 12 steps, towards 0.12 eV/Å. Atoms tagged 0 stayed where the potentials put them, and those tagged 2 moved as one body. The undoped stacks' and crystalline oxides' values were calculated beforehand in the DFT code, with the same PAW files. A threshold shift is the vacuum step of a blank, which is the same stack with a layer of HfO₂, less this stack's.", "check_against_measurements": "This method missed its check: for six elements, differences between mean shifts were 0.32 V off, where 0.25 was allowed and predicting no change gives 0.44. That supports a large change's direction, and not its size. The other quantities are unchecked. No measured shift was compared for Ce. Measured with Y alone, in other stacks: −0.14 V for 0.1 nm of its oxide, and −0.22 V for 0.7 nm (Zheng et al., IEEE Transactions on Electron Devices, 2022).", "limits": "There is no silicon channel, gate metal or fixed charge, and the layer was put at the interface by hand. The potentials have no explicit long-range electrostatics. PET-MAD's energies favour large dipoles more than r²SCAN's do, so it probably exaggerates differences between layers. The slab's free faces can set its gap. The melt's height is fixed by an assumed volume for each oxide, which the added thickness mostly repeats.", "note": "This is one small glass. Its step scatters from glass to glass by 0.6 to 1.2 V, depending on the layer, so only the mean of many is a prediction. A state's shares are as the DFT code divides it among the atoms, and another division would give other shares.", "zero_of_the_shifts": "The blank only adds HfO₂ to HfO₂, which should shift nothing, yet its vacuum step lies 0.26 ± 0.05 V from that of the stack with no layer, for an unknown cause. So the zero of these shifts is unsure by about that much, and those from the blank were mostly more negative than the measured ones.", "threshold_shift_of_all_cells_V": {"mean": -0.413, "standard_error": 0.062, "cells": 125, "mean_from_the_stack_with_no_layer": -0.145}, "r2SCAN": {"vacuum_step_hafnia_less_silica_eV": -1.474, "slab_gap_eV": 1.32, "highest_filled_state_shares": {"Si": 0.01, "O": 0.94, "Hf": 0.03, "Y": 0.02, "Ce": 0.0}, "lowest_empty_state_shares": {"Si": 0.0, "O": 0.03, "Hf": 0.0, "Y": 0.0, "Ce": 0.97}, "threshold_shift_V": -0.142, "largest_force_left_eV_per_angstrom": 1.15, "dopants": {"Ce": {"effective_coordination_number": 5.73, "oxygen_bond_angstrom": 2.259, "share_of_its_oxygens_on_Si": 0.15, "share_of_its_oxygens_on_Hf": 0.75}, "Y": {"effective_coordination_number": 5.17, "oxygen_bond_angstrom": 2.253, "share_of_its_oxygens_on_Si": 0.37, "share_of_its_oxygens_on_Hf": 0.53}}, "Si_O_Si_bridges": 44, "oxygens_on_one_Si": 8, "O_O_bonds": 0}, "structure_from_the_learned_potentials": {"cell_angstrom": [10.5, 10.5, 29.0], "elements": "Si O Si O O O O O O Si O O O O Si Si O Si O Si O O O O Si O Si Si O O Si O O Si Si Si O O O Si O Si O O O Si Si Si Si O O O O O O O O O O O Si Si O O Si O O Si O O O O Hf O O O O O O O O O O O Hf Hf Hf O Hf O O O O O Hf Hf O O Hf O Hf O O O Hf O O O O Hf Hf O O Hf O O O O Hf Hf O O Hf Hf O O Hf O O Hf O O O Hf Hf O O O Hf O Hf O Hf O O O O Y Y Ce Ce O Ce O Y Ce O O O O O O O O O Y", "tags": "1110101011001010111000011000011000001001101011011110011011100010000111001111212221121112122211122121222212112221222121112112111221111221122122221111111111111111111111", "positions_angstrom": [[2.846, 8.921, 11.297], [10.358, 0.937, 10.058], [0.416, 0.236, 11.433], [9.895, 1.526, 6.01], [5.686, 1.224, 11.032], [2.95, 8.216, 5.288], [3.881, 8.956, 10.054], [3.954, 6.67, 8.712], [8.03, 1.514, 12.085], [7.751, 0.602, 13.471], [7.539, 0.433, 5.241], [5.524, 9.154, 5.213], [1.794, 10.087, 10.94], [8.316, 4.594, 7.653], [8.771, 8.548, 12.415], [4.426, 3.384, 8.536], [5.824, 8.894, 18.317], [7.261, 4.273, 8.849], [1.794, 2.57, 10.35], [0.412, 2.685, 6.553], [1.203, 8.597, 7.199], [1.874, 0.763, 8.177], [1.94, 2.366, 6.136], [7.467, 5.523, 9.891], [6.924, 6.967, 10.575], [10.326, 4.081, 5.988], [7.068, 9.426, 5.683], [8.041, 10.284, 8.282], [0.317, 2.795, 8.182], [6.102, 7.797, 9.447], [1.87, 2.587, 12.007], [9.375, 7.399, 7.233], [2.1, 6.208, 6.782], [9.219, 7.242, 5.616], [4.06, 9.236, 5.942], [2.875, 1.327, 6.987], [6.296, 0.915, 14.107], [3.12, 4.274, 8.207], [8.546, 5.795, 5.291], [7.243, 1.433, 10.635], [10.328, 6.109, 11.466], [1.636, 7.568, 6.009], [8.168, 7.896, 11.059], [5.764, 4.244, 8.182], [7.489, 2.954, 9.916], [4.775, 2.495, 11.54], [8.265, 1.59, 6.118], [4.589, 8.125, 8.898], [0.774, 6.854, 10.43], [4.462, 3.228, 10.133], [7.639, 0.072, 9.823], [0.289, 7.352, 5.083], [3.415, 0.221, 5.943], [9.297, 7.671, 13.672], [2.501, 6.412, 18.002], [9.588, 9.929, 7.947], [6.319, 6.358, 11.936], [3.582, 9.205, 12.664], [9.918, 9.629, 12.008], [7.849, 1.303, 7.697], [10.303, 8.498, 7.996], [2.657, 5.803, 8.257], [1.467, 5.884, 9.33], [7.112, 9.356, 7.315], [8.732, 4.411, 6.109], [4.313, 8.902, 7.494], [8.168, 8.371, 5.082], [0.997, 1.744, 9.205], [0.842, 3.504, 16.044], [0.044, 8.022, 9.519], [4.19, 2.051, 7.633], [7.878, 3.098, 5.617], [4.223, 10.064, 18.732], [9.277, 3.56, 17.995], [0.634, 3.36, 19.86], [7.579, 9.496, 13.091], [0.729, 4.333, 23.918], [2.874, 1.147, 18.235], [4.23, 4.334, 23.918], [0.73, 9.583, 23.918], [9.482, 1.924, 21.908], [7.708, 8.534, 19.954], [4.29, 0.782, 20.328], [7.73, 9.582, 23.917], [2.466, 2.225, 16.501], [2.384, 7.485, 19.808], [5.93, 7.464, 19.8], [4.232, 9.582, 23.918], [9.48, 7.484, 19.747], [5.981, 9.9, 22.098], [5.979, 1.926, 21.908], [9.482, 9.899, 22.097], [0.739, 6.127, 20.151], [4.135, 8.585, 20.135], [2.194, 7.734, 16.378], [2.48, 8.432, 23.489], [4.227, 7.142, 23.856], [6.142, 6.12, 18.248], [9.481, 3.182, 23.49], [8.974, 4.49, 13.619], [4.231, 5.767, 22.388], [7.733, 4.333, 23.918], [7.733, 7.141, 23.858], [4.232, 1.892, 23.865], [7.606, 10.018, 18.443], [2.48, 4.651, 22.1], [3.814, 8.287, 15.529], [0.877, 0.985, 16.676], [9.482, 4.646, 22.096], [5.981, 3.182, 23.491], [9.482, 8.431, 23.489], [7.567, 2.977, 15.705], [0.731, 7.14, 23.862], [4.232, 0.52, 22.392], [2.475, 7.178, 21.904], [4.196, 6.068, 20.174], [0.732, 1.892, 23.864], [7.66, 0.79, 20.212], [7.742, 4.826, 18.681], [0.579, 10.09, 18.204], [2.482, 1.93, 21.91], [1.115, 6.276, 15.568], [9.48, 2.215, 19.77], [2.481, 3.184, 23.493], [9.297, 0.941, 18.179], [0.816, 1.406, 12.495], [2.394, 2.315, 19.841], [5.982, 4.65, 22.1], [5.982, 7.175, 21.906], [6.01, 2.203, 19.828], [0.678, 8.637, 19.829], [9.364, 8.909, 18.086], [7.742, 6.037, 20.293], [7.732, 0.517, 22.391], [0.73, 5.769, 22.388], [4.179, 3.563, 16.348], [6.201, 3.519, 18.159], [7.731, 1.891, 23.86], [0.732, 0.519, 22.391], [2.515, 9.011, 18.164], [7.733, 5.766, 22.389], [9.484, 7.175, 21.906], [5.981, 8.432, 23.488], [2.482, 9.903, 22.101], [7.773, 3.356, 20.112], [1.986, 7.529, 11.322], [1.553, 3.946, 12.747], [9.577, 2.166, 16.121], [9.16, 9.073, 15.505], [4.33, 4.8, 18.231], [0.611, 4.904, 17.819], [5.857, 0.93, 18.22], [5.864, 2.112, 16.087], [0.673, 9.0, 16.313], [4.603, 9.842, 14.326], [7.511, 4.521, 12.328], [4.244, 3.298, 19.913], [9.275, 6.175, 18.163], [0.764, 0.813, 20.065], [3.838, 1.007, 15.572], [9.035, 0.662, 14.464], [3.418, 2.067, 12.3], [7.508, 10.035, 16.44], [2.389, 3.606, 18.139], [5.7, 3.413, 12.497], [0.375, 5.567, 13.529]]}, "structure_after_r2SCAN": {"cell_angstrom": [10.5, 10.5, 29.0], "elements": "Si O Si O O O O O O Si O O O O Si Si O Si O Si O O O O Si O Si Si O O Si O O Si Si Si O O O Si O Si O O O Si Si Si Si O O O O O O O O O O O Si Si O O Si O O Si O O O O Hf O O O O O O O O O O O Hf Hf Hf O Hf O O O O O Hf Hf O O Hf O Hf O O O Hf O O O O Hf Hf O O Hf O O O O Hf Hf O O Hf Hf O O Hf O O Hf O O O Hf Hf O O O Hf O Hf O Hf O O O O Y Y Ce Ce O Ce O Y Ce O O O O O O O O O Y", "tags": "1110101011001010111000011000011000001001101011011110011011100010000111001111212221121112122211122121222212112221222121112112111221111221122122221111111111111111111111", "positions_angstrom": [[2.991, 8.927, 11.379], [10.412, 0.824, 10.057], [0.421, 0.161, 11.465], [9.895, 1.526, 6.01], [5.668, 1.264, 10.907], [2.95, 8.216, 5.288], [3.879, 9.012, 10.033], [3.954, 6.67, 8.712], [7.953, 1.618, 11.977], [7.501, 0.692, 13.268], [7.539, 0.433, 5.241], [5.524, 9.154, 5.213], [1.851, 10.047, 11.148], [8.316, 4.594, 7.653], [8.627, 8.558, 12.235], [4.426, 3.384, 8.536], [5.164, 9.466, 17.673], [7.256, 4.288, 8.836], [1.719, 2.579, 10.359], [0.412, 2.685, 6.553], [1.203, 8.597, 7.199], [1.874, 0.763, 8.177], [1.94, 2.366, 6.136], [7.411, 5.513, 9.898], [6.9, 6.979, 10.488], [10.326, 4.081, 5.988], [7.068, 9.426, 5.683], [8.041, 10.284, 8.282], [0.317, 2.795, 8.182], [6.072, 7.796, 9.376], [1.857, 2.481, 11.996], [9.375, 7.399, 7.233], [2.1, 6.208, 6.782], [9.219, 7.242, 5.616], [4.06, 9.236, 5.942], [2.875, 1.327, 6.987], [6.03, 1.102, 13.778], [3.12, 4.274, 8.207], [8.546, 5.795, 5.291], [7.221, 1.488, 10.518], [10.4, 6.194, 11.436], [1.636, 7.568, 6.009], [8.154, 7.95, 10.826], [5.764, 4.244, 8.182], [7.477, 2.957, 9.813], [4.706, 2.445, 11.48], [8.265, 1.59, 6.118], [4.553, 8.139, 8.891], [0.877, 6.932, 10.436], [4.412, 3.268, 10.133], [7.639, 0.083, 9.813], [0.289, 7.352, 5.083], [3.415, 0.221, 5.943], [8.862, 7.556, 13.472], [1.927, 7.0, 17.495], [9.588, 9.929, 7.947], [6.289, 6.487, 11.904], [3.876, 9.184, 12.651], [9.896, 9.574, 12.056], [7.849, 1.303, 7.697], [10.303, 8.498, 7.996], [2.657, 5.803, 8.257], [1.488, 5.912, 9.339], [7.112, 9.356, 7.315], [8.732, 4.411, 6.109], [4.313, 8.902, 7.494], [8.168, 8.371, 5.082], [0.975, 1.721, 9.199], [0.43, 4.116, 15.446], [0.133, 8.092, 9.528], [4.19, 2.051, 7.633], [7.878, 3.098, 5.617], [3.636, 10.716, 18.069], [8.691, 4.135, 17.279], [0.039, 3.959, 19.153], [7.455, 9.592, 12.864], [0.144, 4.954, 23.235], [2.286, 1.756, 17.626], [3.646, 4.954, 23.235], [0.145, 10.203, 23.236], [8.897, 2.545, 21.226], [7.103, 9.139, 19.248], [3.763, 1.419, 19.641], [7.145, 10.202, 23.235], [1.981, 2.775, 15.848], [1.809, 8.155, 19.193], [5.31, 8.055, 19.141], [3.647, 10.202, 23.235], [8.902, 8.079, 19.092], [5.396, 10.52, 21.416], [5.394, 2.547, 21.226], [8.897, 10.519, 21.415], [0.122, 6.734, 19.499], [3.544, 9.236, 19.505], [1.675, 8.278, 15.884], [1.895, 9.052, 22.806], [3.642, 7.762, 23.173], [5.58, 6.716, 17.582], [8.896, 3.803, 22.808], [9.122, 4.14, 13.268], [3.646, 6.387, 21.705], [7.148, 4.953, 23.236], [7.148, 7.761, 23.176], [3.647, 2.513, 23.183], [7.0, 10.512, 17.714], [1.895, 5.272, 21.417], [3.469, 8.36, 15.304], [0.343, 1.639, 16.078], [8.897, 5.267, 21.413], [5.396, 3.802, 22.809], [8.897, 9.052, 22.807], [7.007, 3.759, 14.72], [0.146, 7.761, 23.18], [3.647, 1.14, 21.71], [1.89, 7.798, 21.222], [3.657, 6.686, 19.515], [0.147, 2.512, 23.181], [7.091, 1.382, 19.528], [7.179, 5.427, 17.991], [-0.012, 10.715, 17.498], [1.898, 2.55, 21.228], [0.594, 6.769, 15.212], [8.873, 2.761, 19.041], [1.896, 3.804, 22.81], [8.628, 1.489, 17.435], [0.748, 1.374, 12.508], [1.831, 2.956, 19.174], [5.397, 5.27, 21.418], [5.397, 7.796, 21.224], [5.467, 2.787, 19.103], [0.094, 9.253, 19.174], [8.818, 9.484, 17.458], [7.177, 6.638, 19.613], [7.147, 1.137, 21.708], [0.145, 6.389, 21.706], [3.614, 4.111, 15.573], [5.655, 4.108, 17.39], [7.146, 2.511, 23.178], [0.147, 1.14, 21.709], [1.948, 9.635, 17.542], [7.148, 6.387, 21.706], [8.899, 7.795, 21.224], [5.396, 9.052, 22.806], [1.897, 10.524, 21.418], [7.195, 3.953, 19.407], [2.12, 7.53, 11.35], [1.719, 3.798, 12.865], [9.115, 2.833, 15.387], [8.633, 9.039, 15.157], [3.789, 5.415, 17.532], [0.071, 5.49, 17.313], [5.383, 1.498, 17.473], [5.239, 2.776, 15.223], [0.181, 9.591, 15.701], [4.713, 9.857, 14.458], [7.244, 4.626, 12.555], [3.72, 3.926, 19.207], [8.689, 6.801, 17.472], [0.148, 1.442, 19.367], [3.542, 1.334, 15.277], [8.606, 0.83, 14.424], [3.378, 1.878, 12.182], [6.746, 9.844, 15.774], [1.898, 4.197, 17.471], [5.43, 3.45, 12.54], [0.383, 5.45, 13.391]]}, "run_times": ["melt and quench of 2 cells with the learned potential PET-MAD, 64 runs (166 atoms): 2,122 to 6,489 s each on 4 vCPUs (AMD EPYC, Intel Xeon).", "r²SCAN relaxation, 128 runs (166 atoms): 437 to 18,633 s each on 16 vCPUs (AMD EPYC, Intel Xeon).", "HSE06 single point, 4 runs (166 atoms): 492 to 839 s each on 16 vCPUs (AMD EPYC)."]}